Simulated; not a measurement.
{"formula": "VWMo", "space_group": "Cm", "property": "electric field gradients and quadrupole couplings", "method": {"name": "r²SCAN", "program": "dft", "known_error": "In our tests on 74 crystals, 83 quadrupole couplings of various elements lay typically 10% from the measured ones, and within 25% four times in five, though small ones can be far off."}, "notes": ["The gradients are for atoms at rest. Vzz is the tensor's principal value of largest size. A coupling is the size of eQVzz/h, for the isotope's tabulated quadrupole moment Q (Stone, IAEA, INDC(NDS)-0833, 2021). A site's number counts its element's sites in the structure's order.", "Spin–orbit coupling is left out, which can move the gradients at and beside W. In our tests it moved some heavy elements' by next to nothing, and Bi's in Bi₂Se₃ by over half.", "We haven't compared a gradient at W1 and W2 with measurement, so the known error doesn't cover it."], "caution": "Some of these results are doubtful; see the notes after them.", "values": {"sites": {"V1": {"Vzz_1e21_V_per_m2": 0.78, "asymmetry": 0.84, "Vzz_axis": "along its bonds to Mo and V", "isotope": "51V", "quadrupole_coupling_size_MHz": 0.979, "highest_NQR_line_MHz": 0.194}, "V2": {"Vzz_1e21_V_per_m2": 0.28, "asymmetry": 0.66, "Vzz_axis": "at 83° to its shortest bond (to Mo)", "isotope": "51V", "quadrupole_coupling_size_MHz": 0.352, "highest_NQR_line_MHz": 0.072}, "W1": {"Vzz_1e21_V_per_m2": -3.67, "asymmetry": 0.35}, "W2": {"Vzz_1e21_V_per_m2": -2.21, "asymmetry": 0.4}, "Mo1": {"Vzz_1e21_V_per_m2": 0.8, "asymmetry": 0.55, "isotope": "95Mo", "quadrupole_coupling_size_MHz": 0.426, "highest_NQR_line_MHz": 0.121}, "Mo2": {"Vzz_1e21_V_per_m2": -1.09, "asymmetry": 0.5, "isotope": "95Mo", "quadrupole_coupling_size_MHz": 0.58, "highest_NQR_line_MHz": 0.167}}}, "structure": {"cell": {"a": 9.299, "b": 4.372, "c": 5.363, "beta": 125.01}, "sites": [["V", "2a", 0, 0, 0], ["V", "2a", 0.3344, 0, 0.5052], ["W", "2a", 0.0028, 0, 0.5068], ["W", "2a", 0.668, 0, 0.0041], ["Mo", "2a", 0.3368, 0, 0.0063], ["Mo", "2a", 0.6695, 0, 0.5016]], "relaxed_in": "r²SCAN", "starting_structure": "a calculated one from the Alexandria database"}, "ground_state": {"method": "r²SCAN", "program": "dft", "energy_above_hull_meV_per_atom": 7, "magnetic_order": "none"}, "notes_on_the_results": {"notes": ["At V2, a coarser mesh of k-points changes the gradient by 11%.", "By Löwdin's projections, V1's d orbitals hold 3.91 electrons, and dxy + dx²−y² − (dxz + dyz)/2 − dz² is +0.03, with z along the axis of Vzz; V2's d orbitals hold 3.90 electrons, and dxy + dx²−y² − (dxz + dyz)/2 − dz² is +0.01, with z along the axis of Vzz. These counts move charge from anions to cations, so they compare only between sites with like neighbours, and to about 0.03 electron. A positive imbalance makes Vzz more positive, but uneven p orbitals, which aren't counted, often outweigh it.", "At W1, W2, Mo1 and Mo2, a coarser mesh of k-points may change the gradient by up to a quarter, or by 0.04 × 10²¹ V/m² where it is small.", "Where the asymmetry is near 1, Vzz's sign and axis say little.", "The remaining notes are on the crystal's structure and ground state.", "Another structure of this formula, one from OQMD in space group I4mm, lies 7 meV per atom below the crystal."]}, "run_times": {"this_property": ["r²SCAN single point with electric field gradients, 2 runs (6 atoms): 21 s (2,025 k-points) and 67 s (4,500 k-points) on 16 vCPUs.", "r²SCAN single point (6 atoms, 972 k-points): 60 s on 4 vCPUs (Intel Xeon).", "Together these used 27 vCPU-minutes."]}}